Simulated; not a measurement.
{"formula": "Mg4Mo3O12", "space_group": "Pnma", "property": "magnetic ground state among collinear orders", "method": {"name": "r²SCAN+U (U = 2.7 eV on Mo)", "program": "dft", "known_error": "On oxides and halides with a U in our tests, it told rightly whether a magnet has a net moment or is an antiferromagnet in 158 of 184, missed measured ordered moments by 0.3 μB on average, and gave an order to 10 of 11 that really have none. Its competing phases and elements may have used any of our builds. Put on one zero, their energies agreed within 0.13 meV per atom in nine of ten, but about one magnetic run in fifty ended in another state."}, "notes": ["The moments are spins alone, and a site's is that within a sphere whose radius is about 0.4 of its atom's shortest bond. That holds only a third to three quarters of a 4d or 5d ion's spin.", "A label such as Mo2 counts that element's sites, in the structure's order.", "The gap in r²SCAN+U may be too narrow, but a U on Mo or W can also open a gap in a crystal that is really a metal.", "A U can give moments to a compound with one d electron that really has none, as it does the metal SrVO₃, and VO₂, whose ions really pair."], "caution": "Some of these results are doubtful; see the notes after them.", "values": {"magnetic_order": "antiferromagnetic", "kind_of_order_is_decided_in_this_method": true, "net_moment_μB_per_formula_unit": 0.0, "site_moments_μB": {"Mo2": [0.46, -0.46], "O3": [0.04, -0.04], "O6": [0.04, -0.04]}, "list_of_orders": [{"order": "the ground state's order (spins opposed in none of the Mo2–Mo2 pairs at 3.83 Å, all at 4.57 Å and all at 6.17 Å)", "energy_meV_per_magnetic_atom": -1.5}, {"order": "spins opposed in none of the Mo2–Mo2 pairs at 3.83 Å, all at 4.57 Å and none at 6.17 Å", "energy_meV_per_magnetic_atom": -1.3}, {"order": "spins opposed in none of the Mo2–Mo2 pairs at 3.83 Å, half at 4.57 Å and half at 6.17 Å", "energy_meV_per_magnetic_atom": -0.7}, {"order": "spins opposed in 1/4 of the Mo2–Mo2 pairs at 3.83 Å, 3/4 at 4.57 Å and 3/4 at 6.17 Å", "energy_meV_per_magnetic_atom": -0.5}, {"order": "parallel spins", "energy_meV_per_magnetic_atom": 0}, {"order": "spins opposed in all of the Mo2–Mo2 pairs at 3.83 Å, all at 4.57 Å and all at 6.17 Å", "energy_meV_per_magnetic_atom": 0.9}]}, "structure": {"cell": {"a": 5.145, "b": 10.599, "c": 17.074}, "sites": [["Mg", "4c", 0.0766, 0.25, 0.2495], ["Mg", "4c", 0.2775, 0.25, 0.6969], ["Mg", "8d", 0.2379, 0.0709, 0.5264], ["Mo", "4c", 0.2736, 0.25, 0.0548], ["Mo", "8d", 0.2163, 0.0343, 0.8329], ["O", "4c", 0.0611, 0.25, 0.5052], ["O", "4c", 0.3356, 0.25, 0.156], ["O", "8d", 0.0229, 0.6245, 0.2764], ["O", "8d", 0.0434, 0.623, 0.1201], ["O", "8d", 0.0815, 0.1154, 0.0362], ["O", "8d", 0.0838, 0.0045, 0.4227], ["O", "8d", 0.1757, 0.6215, 0.7916]], "relaxed_in": "r²SCAN+U (U = 2.7 eV on Mo)", "starting_structure": "a calculated one from the Materials Project"}, "ground_state": {"method": "r²SCAN+U", "program": "dft", "energy_above_hull_meV_per_atom": 58}, "notes_on_the_results": {"notes": ["By their coarse meshes of k-points, the list's energies can be several meV off.", "Spins are parallel out to 3.83 Å, and opposed in all of the Mo2–Mo2 pairs at 4.57 Å and in none at 5.14 Å. The spins form (011) layers 1.5 to 3.6 Å apart, two up and two down.", "This is the lowest state found from 32 collinear starts. The list's distances and energies, per magnetic atom, are from rougher runs with fewer k-points, on the structure relaxed from parallel spins. With the full k-points, and relaxed only where that promised a gain, this state lies 1.5 meV per magnetic atom below parallel spins. Relaxing this order promised next to no gain, so its structure is the one to which the parallel start relaxed. The list leaves out further states, from −0.4 up. The atoms that count as magnetic here are 2/3 of the Mo.", "The electrons with a U may settle in several states, and this is the lowest that a search found in this cell."]}}